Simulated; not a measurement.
{"formula": "KHgNbBr6", "space_group": "P-31c", "property": "Bader charges", "method": {"name": "r²SCAN+rVV10, with Bader's analysis of the density", "program": "our DFT code", "known_error": "In our tests on over 100 crystals, our DFT code's and VASP's mean charges of an element differed by 0.01 e in the median, and by about 0.3 e at most, in perchlorates, where our DFT code's match a calculation with all the electrons."}, "notes": ["A Bader charge is not an oxidation state: in a salt it's usually smaller, and in an alloy it also counts how the atoms share the space.", "Our own script averages the atoms' charges, and gives any maximum of the density on a bond between two like atoms of a non-metal or metalloid to those atoms.", "The values leave out spin–orbit coupling."], "caution": "The crystal's structure or ground state is in some doubt; see the notes after the results.", "values": {"mean_charges_e": {"K": 0.87, "Hg": 0.14, "Nb": 2.13, "Br": -0.52}, "mean_basin_volumes_Å3": {"K": 23.0, "Hg": 38.9, "Nb": 12.4, "Br": 38.6}}, "structure": {"cell": {"a": 7.919, "c": 11.787}, "sites": [["K", "2c", "1/3", "2/3", 0.25], ["Hg", "2b", 0, 0, 0], ["Nb", "2d", "2/3", "1/3", 0.25], ["Br", "12i", 0.0688, 0.4102, 0.6247]], "relaxed_in": "r²SCAN+rVV10", "starting_structure": "a calculated one from the Alexandria database"}, "ground_state": {"method": "r²SCAN+rVV10", "program": "our DFT code", "energy_above_hull_meV_per_atom": 114, "magnetic_order": "none"}, "notes_on_the_results": {"notes": ["The basins leave out 4% of the cell, where the density is under 0.001 electrons per bohr³.", "The remaining notes are on the crystal's structure and ground state.", "In r²SCAN+rVV10, a gap as narrow as this crystal's is often half the real one, or less."]}, "run_times": {"this_property": ["Our DFT code, r²SCAN+rVV10 single point with Bader charges (18 atoms, 81 k-points): 24 s on 16 vCPUs (Intel Xeon)."]}}